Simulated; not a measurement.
{"material": "amorphous Dy₀.₆Si₀.₄O₁.₂₄N₀.₃₁ on GaN", "family": "amorphous insulators on GaN and silicon carbide", "design": {"channel": "GaN", "host": "Dy", "guest": "Si", "share": 0.4, "nitrogen": 0.2}, "what": "one cell of amorphous Dy₀.₆Si₀.₄O₁.₂₄N₀.₃₁", "formula": "Dy25N13O52Si17", "method": "Quenched from the melt with the learned potential PET-MAD, which also gave the vibrations, and relaxed with its cell in r²SCAN (our DFT code). The gap with vibrations is from one snapshot, so its difference from the gap at rest is noisy. A gap is at Γ. It passes over one filled level for every 20 anions, and up to as many empty ones that are spread over fewer than ten atoms. The optical permittivity is from r²SCAN in VASP.", "check_against_measurements": {"summary": "Barriers for holes were compared with 18 photoemission values from three groups, mostly of simple oxides on GaN. A change of insulator within one group's values was 0.63 eV off, against 1.03 eV for predicting no change, but among the metal oxides alone it was hardly better than predicting no change. Barriers for electrons failed the same check (1.6 eV off, no better than no change), and oxynitrides, the interface's own dipole and the other properties are unchecked.", "properties": {"barrier for holes": {"bar": "missed, with an error in a change of 0.63 eV, where 0.5 was allowed and predicting no change gives 1.03", "least_change_taken_as_resolved": "0.65 eV"}}, "failed": {"barrier for electrons": "an error in a change of 1.63 eV, against a bar of 0.50 and 1.60 for predicting no change"}}, "known_limit": "Against 12 measured cases on GaN and SiC, ten of this method's conduction edges were within about 0.8 eV, as often high as low. MgO's was about 3 eV too low, and that of an oxide of Al and Ti 1.5 eV too high. So a change in the barrier for electrons between insulators was no better than predicting none. Where our DFT code holds a lanthanide's 4f shell in the core, it uses pslibrary's PAW files with an added f projector. That projector was set by agreement with VASP, so a repeat in VASP isn't wholly independent.", "caveats": ["The learned potential treated Dy as Y. DFT has Dy with its 4f shell in the core, so the edges leave out any 4f levels.", "By our own rule, a cell is partly crystallised if its cations' strongest Bragg peak is over half a perfect crystal's. Glassy ones have 0.15 to 0.4 of it, and some lie between.", "The hybrid's gaps of these glasses can miss those of real films by about 2 eV either way. Silica's is 9.9 eV against a measured 8.9 (Afanas'ev and Stesmans, 2000), and MgO's barriers on GaN are 2.3 eV for holes and 0.1 for electrons, against a measured 1.2 and 2.8 (Supardan and colleagues, 2019)."], "quench_ps": 13.8, "partly_crystallised": false, "density_g_cm3": 6.428, "optical_permittivity_zz": 3.711, "gap_ev": {"r2scan": 3.237, "hse06": 4.153, "dielectric_dependent_pbe0": 5.047, "dielectric_dependent_pbe0_with_vibrations": 5.246}, "cations": {"Dy": {"anions_around": 6.76, "median_bond_angstrom": 2.338}, "Si": {"anions_around": 4.0, "median_bond_angstrom": 1.658}}, "largest_force_left_ev_angstrom": 0.029, "structure_from_learned_potential": {"lattice_angstrom": [[11.335, 0.0, 0.0], [0.0, 11.335, 0.0], [0.0, 0.0, 11.335]], "sites_fractional": [["Dy", 0.703, 0.7874, 0.825], ["O", 0.0265, 0.578, 0.5372], ["O", 0.3045, 0.3119, 0.6212], ["Dy", 0.2316, 0.4656, 0.2203], ["Si", 0.3535, 0.2237, 0.1722], ["O", 0.0739, 0.4917, 0.088], ["O", 0.2685, 0.012, 0.6482], ["Si", 0.0307, 0.1321, 0.4349], ["O", 0.0895, 0.5685, 0.8773], ["O", 0.8401, 0.6364, 0.8112], ["O", 0.572, 0.7647, 0.5295], ["O", 0.2083, 0.5118, 0.6782], ["O", 0.4025, 0.9297, 0.9915], ["N", 0.4541, 0.1515, 0.2509], ["Si", 0.1273, 0.7097, 0.8697], ["Dy", 0.5482, 0.8401, 0.3468], ["Si", 0.6586, 0.7489, 0.1035], ["O", 0.9553, 0.2984, 0.1074], ["Dy", 0.7962, 0.0758, 0.3164], ["Dy", 0.2015, 0.678, 0.5821], ["O", 0.0641, 0.7601, 0.9891], ["Dy", 0.902, 0.2261, 0.6578], ["Dy", 0.9638, 0.8941, 0.6486], ["Si", 0.4953, 0.6668, 0.6276], ["O", 0.7439, 0.1078, 0.1305], ["O", 0.0224, 0.0723, 0.7443], ["O", 0.573, 0.723, 0.9909], ["Dy", 0.5585, 0.0479, 0.0826], ["N", 0.7681, 0.476, 0.3683], ["O", 0.4082, 0.4467, 0.7849], ["O", 0.593, 0.4443, 0.9535], ["N", 0.3747, 0.7292, 0.6891], ["Dy", 0.6569, 0.0837, 0.8035], ["Dy", 0.2484, 0.9574, 0.4748], ["O", 0.2477, 0.0412, 0.8711], ["Si", 0.7833, 0.5875, 0.2726], ["O", 0.3062, 0.7694, 0.442], ["N", 0.7154, 0.2325, 0.4049], ["O", 0.7902, 0.7558, 0.0376], ["Si", 0.316, 0.7113, 0.3131], ["Dy", 0.7492, 0.3003, 0.0317], ["O", 0.8468, 0.4118, 0.6409], ["Dy", 0.8349, 0.9458, 0.0533], ["Dy", 0.5211, 0.5046, 0.1685], ["Si", 0.4317, 0.123, 0.3939], ["Si", 0.2959, 0.0275, 0.0016], ["O", 0.1113, 0.0341, 0.3621], ["Dy", 0.4369, 0.6234, 0.8786], ["N", 0.2793, 0.4001, 0.4061], ["O", 0.3931, 0.8022, 0.2311], ["Si", 0.2379, 0.2859, 0.4872], ["Dy", 0.9194, 0.6135, 0.9888], ["Dy", 0.7142, 0.4881, 0.7869], ["O", 0.642, 0.8804, 0.1724], ["Dy", 0.0659, 0.1115, 0.1743], ["O", 0.2985, 0.1608, 0.4397], ["O", 0.5095, 0.1713, 0.5048], ["O", 0.2653, 0.7459, 0.8874], ["O", 0.6697, 0.9571, 0.9464], ["O", 0.4264, 0.979, 0.4042], ["N", 0.5932, 0.6357, 0.7384], ["O", 0.0415, 0.4286, 0.2952], ["N", 0.6579, 0.6499, 0.215], ["O", 0.8815, 0.9303, 0.8454], ["N", 0.5727, 0.9304, 0.7107], ["O", 0.3541, 0.5932, 0.0607], ["N", 0.668, 0.9887, 0.4674], ["O", 0.9885, 0.0731, 0.9933], ["O", 0.3683, 0.1479, 0.0434], ["Si", 0.975, 0.4262, 0.1713], ["N", 0.3788, 0.5797, 0.3096], ["O", 0.081, 0.8359, 0.5055], ["Si", 0.6473, 0.89, 0.5869], ["Si", 0.6678, 0.363, 0.3397], ["O", 0.8377, 0.1631, 0.8437], ["O", 0.9344, 0.0631, 0.5192], ["O", 0.88, 0.6858, 0.3124], ["Si", 0.3369, 0.4533, 0.6605], ["O", 0.7075, 0.1684, 0.6365], ["O", 0.8634, 0.4286, 0.9204], ["O", 0.2062, 0.9826, 0.1024], ["O", 0.9308, 0.9501, 0.2232], ["O", 0.8602, 0.5164, 0.1573], ["O", 0.5821, 0.1943, 0.9409], ["O", 0.2127, 0.2408, 0.194], ["Dy", 0.9349, 0.4365, 0.454], ["Dy", 0.1948, 0.1783, 0.7373], ["O", 0.1816, 0.7123, 0.2509], ["N", 0.424, 0.5348, 0.5599], ["Si", 0.6501, 0.1432, 0.5062], ["N", 0.0941, 0.2415, 0.5176], ["Dy", 0.9972, 0.519, 0.7124], ["O", 0.6698, 0.3548, 0.1903], ["Dy", 0.0736, 0.362, 0.9373], ["Dy", 0.0174, 0.8076, 0.3245], ["Si", 0.9402, 0.0611, 0.8608], ["Dy", 0.2702, 0.7783, 0.0779], ["N", 0.5295, 0.4123, 0.3557], ["O", 0.041, 0.3197, 0.7574], ["O", 0.2412, 0.2876, 0.8928], ["O", 0.3875, 0.3574, 0.1248], ["Dy", 0.3742, 0.9062, 0.7679], ["O", 0.7781, 0.8424, 0.6325], ["O", 0.9567, 0.1867, 0.3239], ["Si", 0.4132, 0.476, 0.4167], ["Dy", 0.4317, 0.3224, 0.9331], ["O", 0.0832, 0.7517, 0.7387]]}, "structure_after_r2scan": {"lattice_angstrom": [[11.126, 0.13, -0.168], [0.13, 10.976, -0.087], [-0.168, -0.087, 11.753]], "sites_fractional": [["Dy", 0.7008, 0.8014, 0.8209], ["O", 0.0309, 0.5535, 0.5315], ["O", 0.311, 0.3102, 0.6208], ["Dy", 0.2273, 0.4654, 0.2251], ["Si", 0.3526, 0.2169, 0.1801], ["O", 0.0687, 0.4811, 0.0835], ["O", 0.2916, 0.0351, 0.6606], ["Si", 0.0336, 0.1229, 0.4403], ["O", 0.0874, 0.5494, 0.8753], ["O", 0.8368, 0.6393, 0.8102], ["O", 0.575, 0.7644, 0.5256], ["O", 0.2199, 0.5169, 0.6906], ["O", 0.399, 0.9247, 0.9924], ["N", 0.4548, 0.1352, 0.2533], ["Si", 0.1398, 0.688, 0.8568], ["Dy", 0.5564, 0.8299, 0.3399], ["Si", 0.6702, 0.7551, 0.1083], ["O", 0.9406, 0.2949, 0.1156], ["Dy", 0.7924, 0.0742, 0.3092], ["Dy", 0.197, 0.663, 0.5627], ["O", 0.0827, 0.7536, 0.9701], ["Dy", 0.8953, 0.2201, 0.6535], ["Dy", 0.9642, 0.8862, 0.6537], ["Si", 0.4817, 0.6858, 0.6213], ["O", 0.7421, 0.1154, 0.1282], ["O", 0.0241, 0.0673, 0.7442], ["O", 0.585, 0.7302, 0.9963], ["Dy", 0.5552, 0.047, 0.0763], ["N", 0.7794, 0.4814, 0.3637], ["O", 0.4271, 0.4325, 0.786], ["O", 0.5794, 0.4548, 0.9818], ["N", 0.3567, 0.7794, 0.6254], ["Dy", 0.6454, 0.1007, 0.8007], ["Dy", 0.2622, 0.9455, 0.5032], ["O", 0.2425, 0.0414, 0.8724], ["Si", 0.7939, 0.5976, 0.2748], ["O", 0.2413, 0.7715, 0.4027], ["N", 0.7295, 0.2373, 0.4155], ["O", 0.8035, 0.7615, 0.0493], ["Si", 0.3047, 0.7137, 0.2939], ["Dy", 0.7325, 0.3123, 0.0412], ["O", 0.8379, 0.4158, 0.6434], ["Dy", 0.8402, 0.9572, 0.0482], ["Dy", 0.5205, 0.5079, 0.1857], ["Si", 0.4303, 0.1111, 0.3913], ["Si", 0.2884, 0.0264, 0.0004], ["O", 0.1141, 0.0176, 0.374], ["Dy", 0.4642, 0.6061, 0.9033], ["N", 0.2761, 0.4044, 0.4133], ["O", 0.39, 0.8038, 0.2257], ["Si", 0.2414, 0.2844, 0.4908], ["Dy", 0.9259, 0.6152, 0.984], ["Dy", 0.7199, 0.4929, 0.7748], ["O", 0.6482, 0.8916, 0.1728], ["Dy", 0.0621, 0.1141, 0.1783], ["O", 0.2976, 0.1552, 0.4376], ["O", 0.512, 0.1731, 0.4921], ["O", 0.2837, 0.7187, 0.8703], ["O", 0.6697, 0.967, 0.9394], ["O", 0.4257, 0.9638, 0.4086], ["N", 0.5692, 0.6572, 0.7429], ["O", 0.0395, 0.4347, 0.2903], ["N", 0.6612, 0.661, 0.2206], ["O", 0.8893, 0.9252, 0.8538], ["N", 0.5766, 0.9378, 0.7058], ["O", 0.3625, 0.5853, 0.0648], ["N", 0.6731, 0.9864, 0.4655], ["O", 0.9923, 0.0953, 0.9846], ["O", 0.3611, 0.1489, 0.0491], ["Si", 0.9701, 0.4282, 0.1699], ["N", 0.3803, 0.5858, 0.3195], ["O", 0.0743, 0.8306, 0.5199], ["Si", 0.6478, 0.8918, 0.5837], ["Si", 0.674, 0.3683, 0.3482], ["O", 0.8337, 0.1623, 0.8311], ["O", 0.9358, 0.0597, 0.5217], ["O", 0.8903, 0.6992, 0.3136], ["Si", 0.348, 0.4511, 0.6678], ["O", 0.7002, 0.1712, 0.6356], ["O", 0.8466, 0.4283, 0.9217], ["O", 0.1986, 0.9827, 0.0959], ["O", 0.9373, 0.9577, 0.217], ["O", 0.8568, 0.5266, 0.1542], ["O", 0.5718, 0.2024, 0.9467], ["O", 0.2112, 0.24, 0.2043], ["Dy", 0.9425, 0.4095, 0.4461], ["Dy", 0.1953, 0.1864, 0.7403], ["O", 0.1796, 0.6928, 0.2142], ["N", 0.4208, 0.5405, 0.5673], ["Si", 0.6549, 0.1442, 0.5041], ["N", 0.0967, 0.2385, 0.5208], ["Dy", 0.0028, 0.5149, 0.7051], ["O", 0.6651, 0.3539, 0.2039], ["Dy", 0.0494, 0.3431, 0.939], ["Dy", 0.04, 0.8165, 0.331], ["Si", 0.9432, 0.0616, 0.8571], ["Dy", 0.271, 0.7706, 0.0617], ["N", 0.5351, 0.4188, 0.3711], ["O", 0.0326, 0.3184, 0.7564], ["O", 0.231, 0.2935, 0.8979], ["O", 0.387, 0.3551, 0.1419], ["Dy", 0.3788, 0.9051, 0.7686], ["O", 0.7778, 0.8387, 0.6369], ["O", 0.9593, 0.1854, 0.3319], ["Si", 0.412, 0.4802, 0.4253], ["Dy", 0.4154, 0.3291, 0.9514], ["O", 0.0836, 0.7288, 0.7324]]}, "run_times": ["r²SCAN and HSE06 on the channel's crystal in our DFT code (4 atoms): 11 s on 16 vCPUs (Intel Xeon).", "melt, quench and vibrations of the glass with PET-MAD, 6 runs (107 atoms): 843 to 2,946 s each on 4 vCPUs (AMD EPYC, Intel Xeon).", "r²SCAN relaxation of the glass in our DFT code, 6 runs (107 atoms): 117 to 665 s each on 16 vCPUs (AMD EPYC, Intel Xeon).", "levels of the glass in our DFT code, once with HSE06 and twice with dielectric-dependent PBE0, 6 runs (107 atoms): 347 to 951 s each on 16 vCPUs (Intel Xeon).", "melt and quench of the insulator on the channel with PET-MAD, 10 runs (291 atoms): 682 to 3,640 s each on 16 vCPUs (AMD EPYC, Intel Xeon).", "r²SCAN relaxation of the stack in our DFT code, 10 runs (381 atoms): 353 to 1,238 s each on 16 vCPUs (AMD EPYC, Intel Xeon)."]}